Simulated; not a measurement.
{"formula": "MnSnWO6", "space_group": "P-31c", "property": "effective masses", "method": {"name": "r²SCAN+U without spin–orbit coupling or phonons, as the bare bands' conductivity masses, averaged over each edge's carriers at 300 K", "program": "The DFT code and BoltzTraP2 26.3.1"}, "notes": ["A carrier's mass is the harmonic mean over directions.", "The distance to the next band is the least at one k-point, among the states within 0.1 eV of the edge.", "Spin–orbit coupling on its heavy atoms can change the masses markedly.", "The moments are held in their order, which a real crystal may have lost at 300 K. Another order, even of nearly the same energy, can halve or double a heavy mass.", "Values are capped at 50 mₑ. A heavier mass is only rough, and the interpolation's noise can make it far too light.", "These masses can depend strongly on the U, and with the same U two codes differed by a quarter in one of our tests. Real carriers in such a crystal may hop as small polarons, which are left out.", "The remaining notes are on the crystal's structure and ground state.", "In our tests on oxides of divalent Mn or Ni, the gap in r²SCAN with a U was mostly too narrow, by up to 1.8 eV.", "r²SCAN+U can choose the wrong magnetic order, or give one to a crystal that really has none."], "caution": "Some of these results are doubtful; see the notes after them.", "structure": {"cell": {"a": 5.237, "c": 9.179}, "sites": [["Mn", "2b", 0, 0, 0], ["Sn", "2c", "1/3", "2/3", 0.25], ["W", "2d", "2/3", "1/3", 0.25], ["O", "12i", 0.0192, 0.367, 0.6341]], "relaxed_in": "r²SCAN+U (U = 1.7 eV on Mn and 3 eV on W)", "starting_structure": "a calculated one from the Alexandria database"}, "values": {"electron_mass_mₑ": 0.87, "electron_masses_by_direction_mₑ": {"in the ab plane": 0.58, "along c": "over 50"}, "electron_density_of_states_mass_mₑ": 1.8, "effective_density_of_conduction_states_at_300_K_per_cm3": 6e+19, "conduction_bottom_at": "Γ", "distance_to_the_next_conduction_band_of_its_spin_eV": 0.06, "hole_mass_mₑ": 3.2, "hole_masses_by_direction_mₑ": {"in the ab plane": 2.7, "along c": 5.6}, "hole_density_of_states_mass_mₑ": 6.6, "effective_density_of_valence_states_at_300_K_per_cm3": 4.2e+20, "valence_top_at": "L", "distance_to_the_next_valence_band_of_its_spin_eV": 0.15}, "ground_state": {"method": "r²SCAN+U", "program": "dft", "energy_above_hull_meV_per_atom": 155, "magnetic_order": "antiferromagnetic"}, "notes_on_the_results": {"notes": ["Electrons, whose edge lies at Γ: 0.58 mₑ in the ab plane and 250 along c, with a harmonic mean of 0.87. Their density-of-states mass, with all bands and valleys, is 1.78 mₑ. At the edge's own wavevector, the next band of its spin lies 0.08 eV higher. Among the states within 0.1 eV of the edge, that vertical distance falls to about 0.06 eV."], "on_the_method": {"known_error": "We have no test on magnets or on bands as narrow as its holes', whose masses depend strongly on the functional and the U, and whose real carriers often hop as small polarons."}}, "run_times": {"this_property": ["r²SCAN+U single point with band energies, 5 runs (18 atoms, 196 k-points, spin-polarised): from 15 s (bands at 115 k-points) to 39 s (bands at 320 k-points) on 16 vCPUs (AMD EPYC), summing to 2.0 min.", "BoltzTraP2, band interpolation and Boltzmann transport (18 atoms, 8 bands, 422 irreducible k-points): 10 s on 4 vCPUs (AMD EPYC).", "Together these used 33 vCPU-minutes."]}}